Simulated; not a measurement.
{"formula": "BaOs2Si2", "space_group": "Fddd", "property": "orbital make-up of the electronic states", "method": {"name": "r²SCAN, with Löwdin's projections of the states", "program": "our DFT code", "known_error": "In our tests on 61 crystals, our DFT code and VASP agreed within 0.05 eV on a centre and 1 point on a share nine times in ten, but another choice of orbitals often changes a share by 10 to 60% of itself, and typically moves a centre by 0.1 eV, or by 0.3 for an early metal's d and 0.7 for a metal's p."}, "notes": ["Our DFT code projects the states on free atoms' orbitals, made orthogonal by Löwdin's method, and our own script averages over energy, so counts and shares are approximate.", "A shell's centre is the mean energy of the middle 80% of its filled states, over all its element's atoms, and its marks are the means around their 10% and 90% points. Its count includes its share of the bonds, so a formally empty shell has one too.", "Energies are from the Fermi level, and states are counted down to −12 eV, or −17 for Ba 5p and Si 3p. A shell may have gaps between its marks, so its centre is a mean and needn't be a level. Weight in a distant band can pull a mark far out, and the centre too.", "Densities of states are of both spins, and are converged to about 5%, except beside narrow peaks and in dips. Those at the Fermi level are averaged over about 0.1 eV, so beside a steep edge they take in its tail.", "The rest of the states lies in shells that aren't named, such as most elements' outer s, or in no orbital, as between the atoms. Most metals' empty p shells aren't projected on, so their neighbours' counts and shares take in part of that weight.", "The empty d shell of Ba is projected on for the shares, and not for the counts.", "The d shell of Ba is wide enough to take in part of the neighbours' states, so its weight at the Fermi level can be too high.", "These states are calculated without spin–orbit coupling, which would split Ba 5p and Os 5d."], "values": {"filled_shells": {"Ba 5p": {"electrons_per_atom": 6.0, "centre_eV": -13.1, "lower_mark_eV": -13.4, "upper_mark_eV": -11.9}, "Os 5d": {"electrons_per_atom": 7.4, "centre_eV": -2.45, "lower_mark_eV": -5.2, "upper_mark_eV": -0.9}, "Si 3p": {"electrons_per_atom": 2.9, "centre_eV": -3.43, "lower_mark_eV": -6.0, "upper_mark_eV": -1.4}}, "states_at_the_fermi_level_per_eV_per_atom": 0.25, "mean_states_per_eV_per_atom_in_ranges_from_the_fermi_level": {"−1.5 to 0 eV": 0.77, "−0.3 to 0 eV": 0.28, "0 to 0.3 eV": 0.19, "0 to 1.5 eV": 0.36}, "shares_at_the_fermi_level_percent": {"Os 5d": 57, "Si 3p": 19, "Ba 5d": 12, "the rest": 12}, "states_at_the_fermi_level_per_eV_per_atom_of_its_element": {"Ba 5d": 0.15, "Os 5d": 0.36, "Si 3p": 0.12}}, "structure": {"origin_choice": 2, "cell": {"a": 6.49, "b": 10.366, "c": 12.191}, "sites": [["Ba", "8a", 0.125, 0.125, 0.125], ["Os", "16g", 0.125, 0.125, 0.4994], ["Si", "16f", 0.125, 0.4489, 0.125]], "relaxed_in": "r²SCAN", "starting_structure": "a calculated one, made by putting other elements into a structure from the Materials Project or the Crystallography Open Database and relaxing it with the learned potential PET-OMat"}, "ground_state": {"method": "r²SCAN", "program": "our DFT code", "energy_above_hull_meV_per_atom": 0, "magnetic_order": "none"}, "notes_on_the_results": {"notes": ["Within 1.5 eV of the Fermi level the density of states, per eV and atom and averaged over about 0.1 eV, is highest (1.67) at the lower end of that range. Within 1.5 eV of the Fermi level it is lowest (0.16) at +0.15 eV."]}, "run_times": {"this_property": ["Our DFT code, r²SCAN single point with density of states, 2 runs (10 atoms, 7×7×7 k-mesh, 13×13×13 k-mesh for the density of states): 35 to 40 s each on 16 vCPUs (Intel Xeon).", "Of these, the runs added for the analysis of the shells (methods run: r²SCAN) used 11 vCPU-minutes.", "Of these, the runs added for the analysis of the Fermi level (methods run: r²SCAN) used 9.3 vCPU-minutes.", "A calculation may also rest on runs that weren't added for it."]}}